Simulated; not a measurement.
{"formula": "Cr3Rh", "space_group": "Pm-3n", "property": "surface energy and work function", "of": {"face": "(1 1 1)", "termination": "half a plane of Cr, with Rh at 0.69 Å beneath it as cut"}, "method": {"name": "r²SCAN on a slab", "program": "dft", "known_error": "In our r²SCAN tests on four faces of Fe and Ni, work functions were 0.25 to 1.0 eV too low, and Fe's mean surface energy matched measurement; other magnets' are untested."}, "notes": ["The slab was started in the crystal's magnetic order, and no other was tried at the face.", "The surface stress is rough: in our test on one face of a metal, it went from 0.8 to 1.9 N/m with the mesh and the thickness.", "The moments are sizes, for each element's outermost atoms, however deep those lie. Each is within a sphere whose radius is about 0.4 of its atom's shortest bond, so a change in that bond at the face changes the value by that alone.", "The cut leaves half of one plane on each side, and a face that ends in a whole plane can have very different values.", "The cut breaks 38.6 Cr–Cr (2.37 to 2.92 Å) and 30.9 Cr–Rh (2.64 to 2.67 Å) bonds per nm², for the two new faces together.", "The slab is bare and stoichiometric. A learned potential (PET-OMat) chose its cut and starting positions, from which r²SCAN relaxed it. A reconstruction may have been missed, and no other thickness was tried.", "The remaining notes are on the crystal's structure and ground state.", "r²SCAN puts the magnetic metals Cr, Fe and Co too low in energy beside many of their compounds, so one that has been made can seem unstable, most of all where that element is among its competing phases.", "r²SCAN can give a metal moments that are too large, or that the real one lacks, and can choose the wrong order."], "caution": "The crystal's structure or ground state is in some doubt; see the notes after the results.", "structure": {"cell": {"a": 4.747}, "sites": [["Cr", "6c", 0.25, 0, 0.5], ["Rh", "2a", 0, 0, 0]], "relaxed_in": "r²SCAN", "starting_structure": "a calculated one from the Materials Project", "slab": {"atoms": 64, "thickness_A": 11.0, "surface_cell": {"a": 6.75, "b": 11.52, "gamma": 90.0}}}, "values": {"surface_energy_J_per_m2": 2.18, "work_function_eV": 4.06, "tensile_surface_stress_averaged_over_directions_N_per_m": 0.6, "outer_atoms_move_out_from_slab_middle_A": {"Cr": 0.01}, "moment_within_spheres_of_topmost_atoms_μB": {"Cr": 3.44}, "their_moment_within_spheres_in_the_crystal_μB": {"Cr": 2.42}}, "ground_state": {"method": "r²SCAN", "program": "dft", "energy_above_hull_meV_per_atom": 142, "magnetic_order": "antiferromagnetic"}, "notes_on_the_results": {"notes": ["Another cut of this face gives 2.17 J/m², as the mean of its two sides.", "Another cut of this face gives 2.16 J/m².", "The remaining notes are on the crystal's structure and ground state.", "In its magnetic order, a distortion strains the crystal by up to 1.1%, which is averaged out in the structure that is given."]}, "run_times": {"this_property": ["The learned potential PET-OMat, first guess at the structure, which DFT may not use (8 atoms): 7 s on 4 vCPUs (Intel Xeon).", "The learned potential PET-OMat, screening and relaxations of candidate slabs, 3 runs (at most 96 atoms): from 46 s (1 face) to 2.5 min (8 faces) on 16 vCPUs, summing to 4.6 min.", "r²SCAN relaxation in a fixed cell, 8 runs (spin-polarised, cell with vacuum): from 15 min (32 atoms, 48 k-points, 7 steps) to 4.1 h (64 atoms, 24 k-points, 7 steps) on 16 vCPUs, summing to 8.9 h.", "r²SCAN single point, 13 runs (spin-polarised): from 97 s (8 atoms, 1,944 k-points) to 61 min (16 atoms, 1,080 k-points) on 16 vCPUs, summing to 3.7 h.", "r²SCAN single point, 2 runs (64 atoms, spin-polarised, cell with vacuum): 21 min (60 k-points) and 28 min (45 k-points) on 32 vCPUs (AMD EPYC).", "Together these used 230 vCPU-hours.", "These runs were for 8 cuts of its faces together."]}}